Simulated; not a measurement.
{"material": "amorphous Ge₄₀S₃₃Te₂₇", "nominal_atomic_percent": {"Ge": 40.0, "S": 33.0, "Te": 27.0}, "how_its_cells_were_made": "A learned potential (a NEP) cooled 6 melts of about 100 atoms (starting temperature 1200 K) at 0.7 K/ps, under 0.3 GPa, and another, PET-MAD, annealed them. VASP, in r²SCAN+rVV10 without spin, then relaxed each glass's atoms and volume at 0 K. The melts were cooled under a load, which was chosen to bring six trial glasses near their measured densities. So fast a quench leaves more disorder than a real glass has, and the composition may really crystallise or unmix.", "cell": "Number 1 of 6. One cell's values scatter about the glass's.", "atoms_in_the_cell": {"Ge": 40, "S": 33, "Te": 27}, "structure": {"method": "A learned potential's quench, last relaxed in r²SCAN+rVV10 by our DFT code.", "cubic_cell_side_angstrom": 14.164, "positions_angstrom": {"Ge": [[6.53, 2.66, 14.06], [8.16, 5.56, 1.7], [12.02, 13.74, 8.44], [10.06, 1.1, 6.94], [6.44, 1.95, 3.7], [0.94, 12.23, 3.73], [0.17, 5.29, 5.96], [3.09, 3.39, 1.68], [6.64, 12.88, 12.79], [2.62, 8.89, 10.4], [6.09, 9.15, 3.26], [12.56, 8.09, 2.63], [0.62, 7.91, 13.5], [9.85, 11.36, 9.5], [13.03, 10.49, 8.84], [11.76, 12.31, 11.96], [4.44, 1.4, 10.49], [4.02, 13.34, 1.48], [1.78, 5.26, 10.92], [7.82, 3.58, 9.26], [9.02, 4.46, 3.73], [4.89, 5.74, 3.42], [6.36, 10.74, 10.39], [5.18, 3.15, 7.35], [10.43, 2.37, 3.52], [7.64, 9.37, 6.97], [12.9, 3.29, 6.28], [4.23, 9.26, 6.55], [3.93, 0.02, 3.8], [13.14, 12.11, 0.79], [1.68, 2.54, 8.31], [9.69, 8.41, 3.96], [11.23, 3.29, 0.26], [10.79, 5.35, 10.07], [4.09, 7.62, 13.83], [13.5, 4.71, 11.56], [13.82, 3.76, 2.67], [8.99, 6.69, 8.98], [6.03, 8.29, 10.92], [0.95, 8.89, 5.1]], "S": [[10.78, 3.35, 6.88], [10.65, 13.58, 10.44], [0.95, 2.4, 1.54], [11.41, 9.75, 3.83], [14.12, 1.66, 7.18], [9.55, 8.57, 7.92], [13.03, 12.65, 3.03], [12.25, 4.88, 1.52], [11.3, 11.66, 7.56], [9.66, 3.41, 10.49], [0.96, 11.05, 5.69], [0.57, 8.91, 2.95], [6.51, 7.12, 4.29], [10.91, 1.48, 1.53], [12.77, 4.7, 9.33], [4.15, 7.24, 10.22], [6.02, 5.13, 1.39], [7.92, 7.04, 10.89], [4.85, 10.55, 4.91], [8.24, 9.92, 4.9], [7.42, 1.55, 1.79], [7.19, 3.73, 4.84], [1.87, 14.08, 4.66], [2.87, 7.72, 5.58], [11.67, 10.3, 10.86], [7.95, 5.21, 7.7], [0.89, 5.21, 3.82], [7.97, 11.23, 11.9], [6.14, 8.18, 13.18], [12.72, 2.37, 4.16], [4.15, 2.29, 3.8], [9.76, 0.61, 4.68], [5.94, 8.03, 7.47]], "Te": [[0.11, 12.79, 12.46], [4.57, 12.43, 11.18], [5.37, 4.02, 10.08], [6.26, 13.8, 4.94], [9.0, 8.01, 1.47], [8.95, 4.4, 13.67], [2.93, 10.6, 8.43], [3.7, 7.93, 2.17], [12.66, 2.36, 12.52], [7.84, 0.91, 12.38], [3.87, 1.31, 14.11], [10.31, 6.15, 5.15], [0.3, 12.76, 9.49], [2.24, 11.46, 1.64], [1.81, 2.28, 10.92], [0.23, 7.9, 10.74], [2.95, 5.3, 13.36], [6.97, 11.66, 8.0], [6.17, 11.96, 1.01], [3.65, 0.89, 7.83], [2.27, 4.94, 7.47], [7.36, 1.42, 7.95], [11.63, 6.49, 12.26], [13.38, 7.63, 6.59], [2.67, 9.7, 12.95], [10.59, 12.57, 0.05], [12.7, 9.47, 0.23]]}}, "density": {"method": "The volume that VASP's r²SCAN+rVV10 gave after the learned potential's quench.", "known_error": "It was about 4% under the measured density in 32 chalcogenide glasses and films.", "g_per_cm3": 4.33}, "thermal_conductivity": {"method": "Calculated by the harmonic theory of Allen and Feldman, in r²SCAN+rVV10 without spin, by our plane-wave PAW DFT code. That relaxed the cell's atoms again at its volume, to 0.003 eV/Å, and found its force constants by perturbation theory, at 300 eV and Γ. They were interpolated to 4×4×4 wavevectors, with the long-ranged forces of the Born charges. A mode's diffusivity sums its couplings to the others by the heat flux, and we gave that sum's delta function a Gaussian's standard deviation of 0.46 meV, which is four spacings of the lower half of the modes. The modes have Bose–Einstein statistics, and the structure is frozen at every temperature. Anharmonicity, the long free paths of sound waves, any electrons' heat and a film's interfaces are left out.", "known_error": "It usually reads low, and it failed its check on changes. For about 35 chalcogenide glasses and films at room temperature, it gave a median of about 0.75 of the measured value, and 0.6 to 1.15 for eight in ten. Most bulk selenides read about 0.7, as did Ge₂Sb₂Te₅, the best-measured film, while one laboratory's films and two Te-rich glasses mostly read high. It followed the changes among bulk Ge–Ga–Se glasses, but among like tellurides it did worse than assuming none. Other temperatures are unchecked, and many such glasses soften or crystallise below 600 K.", "at_300_k_w_per_m_k": 0.157, "along_x_y_and_z_at_300_k_w_per_m_k": [0.186, 0.129, 0.156], "by_temperature_w_per_m_k": {"100 K": 0.139, "150 K": 0.149, "200 K": 0.153, "250 K": 0.156, "300 K": 0.157, "400 K": 0.158, "500 K": 0.159, "600 K": 0.16}}, "dielectric_response": {"method": "Perturbation theory in r²SCAN+rVV10 by our DFT code, on one shifted k-point, with the ions' part from the harmonic modes at Γ. One soft mode can dominate that part in a cell.", "known_error": "These weren't checked against measurements, and defect levels in a quenched cell's gap can inflate them. In 99 chalcogenide cells the electronic constant was a median 6% above that of a method in VASP, and the static one 9%. In this cell, the program warned that the k-points may be too few for this response.", "electronic_dielectric_constant": 10.2, "static_dielectric_constant": 16.2, "mean_born_charges_e": {"Ge": 2.34, "S": -1.94, "Te": -1.09}}, "run_times": ["r²SCAN+rVV10 relaxation, perturbation theory with a field and Allen–Feldman sums in our DFT code (100 atoms): 824 s on 16 vCPUs (AMD EPYC)."]}